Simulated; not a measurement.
{"formula": "Pd14CuSb", "space_group": "Amm2", "property": "orbital make-up of the electronic states", "method": {"name": "r²SCAN, with Löwdin's projections of the states", "program": "our DFT code", "known_error": "In our tests on 61 crystals, our DFT code and VASP agreed within 0.05 eV on a centre and 1 point on a share nine times in ten, but another choice of orbitals often changes a share by 10 to 60% of itself, and typically moves a centre by 0.1 eV, or by 0.3 for an early metal's d and 0.7 for a metal's p."}, "notes": ["Our DFT code projects the states on free atoms' orbitals, made orthogonal by Löwdin's method, and our own script averages over energy, so counts and shares are approximate.", "A shell's centre is the mean energy of the middle 80% of its filled states, over all its element's atoms, and its marks are the means around their 10% and 90% points. Its count includes its share of the bonds, so a formally empty shell has one too.", "Energies are from the Fermi level, and states are counted down to −12 eV, or −17 for Sb 5s and Sb 5p. A shell may have gaps between its marks, so its centre is a mean and needn't be a level. Weight in a distant band can pull a mark far out, and the centre too.", "Densities of states are of both spins, and are converged to about 5%, except beside narrow peaks and in dips. Those at the Fermi level are averaged over about 0.1 eV, so beside a steep edge they take in its tail.", "The rest of the states lies in shells that aren't named, such as most elements' outer s, or in no orbital, as between the atoms. Most metals' empty p shells aren't projected on, so their neighbours' counts and shares take in part of that weight.", "These states are calculated without spin–orbit coupling, which would split Sb 5p."], "caution": "The crystal's structure or ground state is in some doubt; see the notes after the results.", "structure": {"cell": {"a": 9.052, "b": 5.616, "c": 9.48}, "sites": [["Pd", "2a", 0, 0, 0], ["Pd", "2a", 0, 0, 0.4987], ["Pd", "4c", 0.2466, 0, 0.6721], ["Pd", "4c", 0.25, 0, 0.1742], ["Pd", "4d", 0, 0.2492, 0.2504], ["Pd", "4e", 0.5, 0.2494, 0.6037], ["Pd", "8f", 0.2567, 0.2484, 0.4221], ["Cu", "2b", 0.5, 0, 0.3487], ["Sb", "2b", 0.5, 0, 0.85]], "relaxed_in": "r²SCAN", "starting_structure": "a calculated one from the Alexandria database"}, "values": {"filled_shells": {"Pd 4d": {"electrons_per_atom": 9.3, "centre_eV": -2.52, "lower_mark_eV": -4.6, "upper_mark_eV": -0.5}, "Cu 3d": {"electrons_per_atom": 9.8, "centre_eV": -2.23, "lower_mark_eV": -3.7, "upper_mark_eV": -1.0}, "Sb 5s": {"electrons_per_atom": 1.5, "centre_eV": -10.38, "lower_mark_eV": -11.4, "upper_mark_eV": -2.5}, "Sb 5p": {"electrons_per_atom": 3.1, "centre_eV": -5.03, "lower_mark_eV": -6.4, "upper_mark_eV": -1.7}}, "states_at_the_fermi_level_per_eV_per_atom": 1.15, "mean_states_per_eV_per_atom_in_ranges_from_the_fermi_level": {"−1.5 to 0 eV": 1.73, "−0.3 to 0 eV": 1.65, "0 to 0.3 eV": 0.77, "0 to 1.5 eV": 0.4}, "shares_at_the_fermi_level_percent": {"Pd 4d": 92, "Sb 5p": 1, "Cu 3d": 1, "Sb 5s": 1, "the rest": 6}, "states_at_the_fermi_level_per_eV_per_atom_of_its_element": {"Pd 4d": 1.21, "Cu 3d": 0.16, "Sb 5s": 0.094, "Sb 5p": 0.24}}, "ground_state": {"method": "r²SCAN", "program": "our DFT code", "energy_above_hull_meV_per_atom": 30, "magnetic_order": "ferromagnetic", "kind_of_order_is_decided_in_this_method": false}, "notes_on_the_results": {"notes": ["Within 1.5 eV of the Fermi level the density of states, per eV and atom and averaged over about 0.1 eV, is highest (1.94) at −0.40 eV. Within 1.5 eV of the Fermi level it is lowest (0.24) at +1.15 eV.", "The remaining notes are on the crystal's structure and ground state.", "The magnetic order is undecided, since the lowest states are too close to rank with confidence. DFT often gives a metal weak moments that the real one lacks, so this one's may not be real."]}, "run_times": {"this_property": ["Our DFT code, r²SCAN single point with density of states (16 atoms, 256 k-points, 1,568-point k-mesh for the density of states, spin-polarised): 4.4 min on 16 vCPUs (AMD EPYC)."]}}